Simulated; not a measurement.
{"formula": "Na3NpF8", "space_group": "I4/mmm", "property": "magnetic ordering temperature, exchange couplings and magnons", "method": {"name": "r²SCAN+U (U = 1 eV on Np) fit to collinear orders' energies, with a classical Monte Carlo", "program": "The DFT code and UppASD 6.0.2", "known_error": "Our tests had too few crystals with such spins to give its error."}, "notes": ["These values belong to the calculated collinear order, which may well not be the real one, and another order would have others.", "The couplings are from the energies of collinear orders, with the relaxed crystal held. 6 runs were made, in cells of up to 24 atoms. The k-meshes have 30 to 36 points.", "The Curie–Weiss temperature is much rougher than an ordering temperature, and can have the wrong sign where couplings compete.", "With the same couplings, quantum spins S would have mean-field and Curie–Weiss temperatures (S + 1)/S times as large as these classical ones.", "With a U the couplings and magnons may still be too strong. Classical spins order too low, which can hide that in the temperature.", "The remaining notes are on the crystal's structure and ground state.", "The ground state's moments on neptunium are the spins alone, without the orbital moments that spin–orbit coupling brings. The real moments on neptunium, and their order, may be quite different, or they may vanish.", "r²SCAN+U can choose the wrong magnetic order, or give one to a crystal that really has none."], "caution": "Some of these results are doubtful; see the notes after them.", "structure": {"cell": {"a": 5.398, "c": 10.734}, "sites": [["Na", "2a", 0, 0, 0], ["Na", "4d", 0, 0.5, 0.25], ["Np", "2b", 0, 0, 0.5], ["F", "16m", 0.234, 0.234, 0.3831]], "relaxed_in": "r²SCAN+U (U = 1 eV on Np)", "starting_structure": "a calculated one, made by putting other elements into a structure from the Materials Project or the Crystallography Open Database and relaxing it with the learned potential PET-OMat"}, "values": {"curie_temperature_K": null}, "ground_state": {"method": "r²SCAN+U", "program": "dft", "energy_above_hull_meV_per_atom": 0, "magnetic_order": "ferromagnetic", "kind_of_order_is_decided_in_this_method": false}, "notes_on_the_results": {"notes": ["Because of the f moments of Np, none of the figures below is given as a value.", "They are fitted to E = −Σ J e·e over pairs of unit vectors, so a positive J favours parallel spins. There are 3 couplings, out to 7.6 Å, which take in those of longer bonds. They have as many terms as there are energies, so nothing tests the fit. The spins are Np 2.0 μB, by the orders' net moments. Spin–orbit coupling is left out, and the functional describes the f moments of Np badly, so what follows may be far from the truth. One of the orders lies 0.16 meV per spin below the calculated order.", "The chief couplings in meV, each with the first atom's number of such neighbours: Np–Np −0.04 (4 at 5.40 Å), 0.00 (8 at 6.59 Å), 0.00 (4 at 7.63 Å).", "All of one atom's couplings add up to: Np −0.14 meV.", "Cooled in UppASD, the model ends in a spiral or canted state, 0.16 meV per spin below this order. In that state the Np–Np pairs at 5.40 Å that are parallel in this order have a mean cosine of −1.00, and the Np–Np pairs at 6.59 Å that are parallel in this order have a mean cosine of 0.00.", "In a classical Monte Carlo (UppASD) the cooled state orders at 0.29 K, against 0.69 K in mean field. That state isn't the collinear order that was calculated. In one direction its order has next to no stiffness, since its layers or chains are hardly coupled or since couplings cancel, and a lone layer or chain of such spins never quite orders. So the Monte Carlo's figure is only an estimate: the temperature at which the order spreads across the finite sample that was simulated, or across one of its layers. Whether and where the real crystal orders would depend on its anisotropy and on quantum fluctuations, which are left out. The Curie–Weiss temperature is −0.53 K for these classical spins.", "The remaining notes are on the crystal's structure and ground state.", "The magnetic order is undecided, since the lowest states are too close to rank with confidence.", "The gap depends on the order: in r²SCAN+U and on the same k-points, another state, with opposed spins and no net moment, has a gap that is 0.09 eV wider."]}, "run_times": {"this_property": ["r²SCAN+U single point, 6 runs (24 atoms, spin-polarised): from 21 s (36 k-points) to 37 s (30 k-points) on 4 vCPUs (AMD EPYC), summing to 3.1 min.", "UppASD, classical Heisenberg Monte Carlo temperature scan with the model's ground state (1 spin and 8 couplings per cell, supercells of some thousands of spins): 46 s on 16 vCPUs (Intel Xeon).", "Together these used 25 vCPU-minutes."]}}